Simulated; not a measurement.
{"formula": "Y2AuAl", "space_group": "P4/mmm", "property": "electric field gradients and quadrupole couplings", "method": {"name": "r²SCAN", "program": "dft", "known_error": "These runs use's own PAW data, which differ from the ground state's."}, "notes": ["The gradients are for atoms at rest. Vzz is the tensor's principal value of largest size. A coupling is the size of eQVzz/h, for the isotope's tabulated quadrupole moment Q (Stone, IAEA, INDC(NDS)-0833, 2021).", "Spin–orbit coupling is left out, which can move the gradients at and beside Au. In our tests it moved some heavy elements' by next to nothing, and Bi's in Bi₂Se₃ by over half."], "caution": "Some of these results are doubtful; see the notes after them.", "values": {"sites": {"Y": {"Vzz_1e21_V_per_m2": -1.46, "asymmetry": 0.8}, "Au": {"Vzz_1e21_V_per_m2": 5.13, "asymmetry": 0.0, "Vzz_axis": "along c", "isotope": "197Au", "quadrupole_coupling_size_MHz": 67.9, "highest_NQR_line_MHz": 34.0}, "Al": {"Vzz_1e21_V_per_m2": 0.46, "asymmetry": 0.0, "isotope": "27Al", "quadrupole_coupling_size_MHz": 1.62, "highest_NQR_line_MHz": 0.486}}}, "structure": {"cell": {"a": 5.118, "c": 3.599}, "sites": [["Y", "2e", 0, 0.5, 0.5], ["Au", "1a", 0, 0, 0], ["Al", "1c", 0.5, 0.5, 0]], "relaxed_in": "r²SCAN", "starting_structure": "a calculated one from the Alexandria database"}, "ground_state": {"method": "r²SCAN", "program": "dft", "energy_above_hull_meV_per_atom": 88, "magnetic_order": "none"}, "notes_on_the_results": {"notes": ["By Löwdin's projections in the DFT code, Au's d orbitals hold 9.59 electrons, and dxy + dx²−y² − (dxz + dyz)/2 − dz² is +0.01, with z along the axis of Vzz. These counts move charge from anions to cations, so they compare only between sites with like neighbours, and to about 0.03 electron. A positive imbalance makes Vzz more positive, but uneven p orbitals, which aren't counted, often outweigh it.", "The gradient at Au is less sure than the known error says. Those of linear gold(I) were 11 to 38% too small, and those of square-planar gold(III) up to 1.9 mm/s off, most of all where the measured one is near zero.", "At Y and Al, a coarser mesh of k-points may change the gradient by up to a quarter, or by 0.04 × 10²¹ V/m² where it is small.", "Where the asymmetry is near 1, Vzz's sign and axis say little.", "The remaining notes are on the crystal's structure and ground state.", "Another structure of this formula, one from Alexandria in space group Amm2, lies 57 meV per atom below the crystal."]}, "run_times": {"this_property": ["r²SCAN single point with electric field gradients (4 atoms, 10,752 k-points): 2.1 min on 4 vCPUs (Intel Xeon).", "r²SCAN single point with electric field gradients on a coarser k-mesh as a check (4 atoms, 4,096 k-points): 24 s on 4 vCPUs (Intel Xeon).", "r²SCAN single point (4 atoms, 2,106 k-points): 7 s on 4 vCPUs (AMD EPYC).", "Together these used 11 vCPU-minutes."]}}